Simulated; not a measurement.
{"formula": "NH4HCO3", "space_group": "Pccn", "property": "orbital make-up of the electronic states", "method": {"name": "r²SCAN+rVV10, with Löwdin's projections of the states", "program": "our DFT code", "known_error": "In our tests on 61 crystals, our DFT code and VASP agreed within 0.05 eV on a centre and 1 point on a share nine times in ten, but another choice of orbitals often changes a share by 10 to 60% of itself, and typically moves a centre by 0.1 eV, or by 0.3 for an early metal's d and 0.7 for a metal's p."}, "notes": ["Our DFT code projects the states on free atoms' orbitals, made orthogonal by Löwdin's method, and our own script averages over energy, so counts and shares are approximate.", "A shell's centre is the mean energy of the middle 80% of its filled states, over all its element's atoms, and its marks are the means around their 10% and 90% points. Its count includes its share of the bonds, so a formally empty shell has one too.", "What a shell has below the lowest energy that is counted, as in the 2s bands of N, O and F, is left out, so its count can be short.", "Energies are from the valence-band top, and states are counted down to −12 eV. A shell may have gaps between its marks, so its centre is a mean and needn't be a level. Weight in a distant band can pull a mark far out, and the centre too.", "The shares of the highest filled and the lowest empty state are means over any states that are degenerate with them. Those within 0.3 eV can differ, since a flatter band nearby can outweigh that state.", "The remaining notes are on the crystal's structure and ground state.", "In a crystal of molecules, the gap in r²SCAN+rVV10 was typically 35 to 45% narrower than by G₀W₀ in our tests."], "caution": "Some of these results are doubtful; see the notes after them.", "values": {"filled_shells": {"C 2p": {"electrons_per_atom": 1.4, "centre_eV": -5.61, "lower_mark_eV": -8.0, "upper_mark_eV": -4.6}, "H 1s": {"electrons_per_atom": 0.5, "centre_eV": -7.07, "lower_mark_eV": -8.7, "upper_mark_eV": -5.2}, "O 2p": {"electrons_per_atom": 4.8, "centre_eV": -2.98, "lower_mark_eV": -7.7, "upper_mark_eV": -0.5}, "N 2p": {"electrons_per_atom": 4.2, "centre_eV": -6.64, "lower_mark_eV": -7.5, "upper_mark_eV": -4.3}}, "shares_within_0.3_eV_of_the_valence_band_top_percent": {"O 2p": 94, "N 2p": 4, "H 1s": 1, "the rest": 1}, "shares_within_0.3_eV_of_the_conduction_band_bottom_percent": {"H 1s": 46, "C 2p": 4, "O 2p": 3, "the rest": 47}, "shares_of_the_highest_filled_state_percent": {"O 2p": 94, "N 2p": 4, "the rest": 1}, "shares_of_the_lowest_empty_state_percent": {"H 1s": 49, "the rest": 50}}, "structure": {"cell": {"a": 6.93, "b": 10.649, "c": 8.657}, "sites": [["C", "8e", 0.0084, 0.2453, 0.1582], ["H", "8e", 0.0259, 0.7296, 0.1212], ["H", "8e", 0.1248, 0.5298, 0.8684], ["H", "8e", 0.1629, 0.5589, 0.4522], ["H", "8e", 0.1892, 0.0696, 0.8402], ["H", "8e", 0.197, 0.0651, 0.5123], ["O", "8e", 0.0165, 0.6923, 0.4709], ["O", "8e", 0.0415, 0.6775, 0.2186], ["O", "8e", 0.0739, 0.1448, 0.6762], ["N", "8e", 0.2424, 0.012, 0.4192]], "relaxed_in": "r²SCAN+rVV10", "starting_structure": "a measured one from the Crystallography Open Database"}, "ground_state": {"method": "r²SCAN+rVV10", "program": "our DFT code", "energy_above_hull_meV_per_atom": 0, "magnetic_order": "none"}, "notes_on_the_results": {"notes": ["The rest of the states lies in shells that aren't named, such as most elements' outer s, or in no orbital, as between the atoms. At the conduction-band bottom it is so large that the named shells are a poor description.", "The remaining notes are on the crystal's structure and ground state.", "Its volume ends 6% smaller than in the measured structure from which it began. The calculation leaves out thermal and zero-point expansion."]}, "run_times": {"this_property": ["Our DFT code, r²SCAN+rVV10 single point with density of states (80 atoms, 36 k-points, 336-point k-mesh for the density of states): 2.1 min on 16 vCPUs (Intel Xeon)."]}}